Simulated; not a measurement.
{"formula": "Li2TlBi3S6", "space_group": "C2/m", "property": "Bader charges", "method": {"name": "r²SCAN, with Bader's analysis of the density", "program": "our DFT code", "known_error": "In our tests on over 100 crystals, our DFT code's and VASP's mean charges of an element differed by 0.01 e in the median, and by about 0.3 e at most, in perchlorates, where our DFT code's match a calculation with all the electrons."}, "notes": ["Sites are numbered by element in the order of the structure's list, and are given only where an element's atoms differ by 0.05 e or more.", "A Bader charge is not an oxidation state: in a salt it's usually smaller, and in an alloy it also counts how the atoms share the space.", "Our own script averages the atoms' charges, and gives any maximum of the density on a bond between two like atoms of a non-metal or metalloid to those atoms.", "The values leave out spin–orbit coupling.", "The remaining notes are on the crystal's structure and ground state.", "The ground state's two gaps alone don't show whether spin–orbit coupling has inverted the bands.", "Without spin–orbit coupling, the gap in r²SCAN of a compound of Pb, Bi or Po can be far wider than the real one, as it is in PbTe and Bi₂Te₃.", "With spin–orbit coupling a gap in r²SCAN is usually too narrow, unless the bands are inverted, so it needn't be nearer the real one than the gap without."], "structure": {"cell": {"a": 17.304, "b": 4.049, "c": 8.504, "beta": 101.72}, "sites": [["Li", "4i", 0.3347, 0, 0.7143], ["Tl", "2a", 0, 0, 0], ["Bi", "2c", 0, 0, 0.5], ["Bi", "4i", 0.3339, 0, 0.1682], ["S", "4i", 0.169, 0, 0.6175], ["S", "4i", 0.1792, 0, 0.104], ["S", "4i", 0.482, 0, 0.7175]], "relaxed_in": "r²SCAN", "starting_structure": "a calculated one from the Alexandria database"}, "values": {"mean_charges_e": {"Li": 0.91, "Tl": 0.6, "Bi": 1.34, "S": -1.07}, "charges_of_unlike_sites_e": {"S1": -1.01, "S2": -1.12, "S3": -1.09}, "mean_basin_volumes_Å3": {"Li": 4.3, "Tl": 27.3, "Bi": 22.5, "S": 31.4}}, "ground_state": {"method": "r²SCAN", "program": "our DFT code", "energy_above_hull_meV_per_atom": 25, "magnetic_order": "none"}, "run_times": {"this_property": ["Our DFT code, r²SCAN single point with Bader charges (12 atoms, 162 k-points): 25 s on 4 vCPUs (Intel Xeon)."]}}